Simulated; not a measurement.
{"formula": "La3MgN3", "space_group": "P4/mmm", "property": "electric field gradients and quadrupole couplings", "method": {"name": "r²SCAN", "program": "dft", "known_error": "In our tests on 74 crystals, none a known magnet or with a U, 83 quadrupole couplings lay typically 10% from the measured ones, but small ones can be far off, and in four salts with nearly degenerate d orbitals Fe's Mössbauer splittings were mostly 1.6 to 3 times too large."}, "notes": ["The gradients are for atoms at rest. Vzz is the tensor's principal value of largest size. A coupling is the size of eQVzz/h, for the isotope's tabulated quadrupole moment Q (Stone, IAEA, INDC(NDS)-0833, 2021). A site's number counts its element's sites in the structure's order.", "The gradients are those of the magnetic state, whose order, uneven filling of the orbitals or slight distortion can give a site a gradient or an asymmetry that the structure's symmetry forbids. Where it makes a site's atoms differ, the largest is given. An NQR line leaves out the hyperfine field of that order, which would split it."], "caution": "Some of these results are doubtful; see the notes after them.", "structure": {"cell": {"a": 3.747, "c": 9.614}, "sites": [["La", "1a", 0, 0, 0], ["La", "2h", 0.5, 0.5, 0.2679], ["Mg", "1b", 0, 0, 0.5], ["N", "1c", 0.5, 0.5, 0], ["N", "2g", 0, 0, 0.2699]], "relaxed_in": "r²SCAN", "starting_structure": "a calculated one from the Alexandria database"}, "values": {"sites": {"La1": {"Vzz_1e21_V_per_m2": 1.16, "asymmetry": 0.0, "isotope": "139La", "quadrupole_coupling_size_MHz": 5.76, "highest_NQR_line_MHz": 1.23}, "La2": {"Vzz_1e21_V_per_m2": 11.2, "asymmetry": 0.0, "isotope": "139La", "quadrupole_coupling_size_MHz": 55.7, "highest_NQR_line_MHz": 11.9}, "Mg": {"Vzz_1e21_V_per_m2": -3.23, "asymmetry": 0.0, "isotope": "25Mg", "quadrupole_coupling_size_MHz": 15.5, "highest_NQR_line_MHz": 4.66}, "N1": {"Vzz_1e21_V_per_m2": 0.24, "asymmetry": 0.0, "Vzz_axis": "along c (towards a neighbouring La)", "isotope": "14N", "quadrupole_coupling_size_MHz": 0.12, "highest_NQR_line_MHz": 0.09}, "N2": {"Vzz_1e21_V_per_m2": 2.36, "asymmetry": 0.0, "Vzz_axis": "along c (towards a neighbouring Mg)", "isotope": "14N", "quadrupole_coupling_size_MHz": 1.17, "highest_NQR_line_MHz": 0.874}}}, "ground_state": {"method": "r²SCAN", "program": "dft", "energy_above_hull_meV_per_atom": 61, "magnetic_order": "ferromagnetic", "kind_of_order_is_decided_in_this_method": false}, "notes_on_the_results": {"notes": ["At N1, a coarser mesh of k-points changes the gradient by 16%.", "By Löwdin's projections, N1's p orbital along the axis of Vzz holds 1.36 electrons, and the two across it 1.38 each on average; N2's p orbital along the axis of Vzz holds 1.38 electrons, and the two across it 1.44 each on average. These counts move charge from anions to cations, so they compare only between sites with like neighbours, and to about 0.03 electron. In our tests an imbalance of under 0.2 electron followed the gradient poorly.", "At La1, La2 and Mg, a coarser mesh of k-points may change the gradient by up to a quarter, or by 0.04 × 10²¹ V/m² where it is small.", "The remaining notes are on the crystal's structure and ground state.", "The magnetic order is undecided, since no order with opposed spins was tried. DFT often gives a metal weak moments that the real one lacks, so this one's may not be real."]}, "run_times": {"this_property": ["r²SCAN single point with electric field gradients, 2 runs (7 atoms, spin-polarised): 27 s (1,352 k-points) and 39 s (2,904 k-points) on 16 vCPUs (AMD EPYC).", "r²SCAN single point (7 atoms, 726 k-points, spin-polarised): 61 s on 4 vCPUs (AMD EPYC).", "Together these used 22 vCPU-minutes."]}}